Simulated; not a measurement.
{"formula": "TiTaGaC", "space_group": "P6_3mc", "property": "electric field gradients and quadrupole couplings", "method": {"name": "r²SCAN", "program": "dft", "known_error": "In our tests on 74 crystals, 83 quadrupole couplings of various elements lay typically 10% from the measured ones, and within 25% four times in five, though small ones can be far off."}, "notes": ["The gradients are for atoms at rest. Vzz is the tensor's principal value of largest size. A coupling is the size of eQVzz/h, for the isotope's tabulated quadrupole moment Q (Stone, IAEA, INDC(NDS)-0833, 2021).", "Spin–orbit coupling is left out, which can move the gradients at and beside Ta. In our tests it moved some heavy elements' by next to nothing, and Bi's in Bi₂Se₃ by over half."], "caution": "Some of these results are doubtful; see the notes after them.", "structure": {"cell": {"a": 3.077, "c": 13.481}, "sites": [["Ti", "2b", "1/3", "2/3", 0], ["Ta", "2b", "1/3", "2/3", 0.3222], ["Ga", "2b", "1/3", "2/3", 0.6591], ["C", "2a", 0, 0, 0.4156]], "relaxed_in": "r²SCAN", "starting_structure": "a calculated one from the Open Quantum Materials Database"}, "values": {"sites": {"Ti": {"Vzz_1e21_V_per_m2": 1.73, "asymmetry": 0.0, "isotope": "49Ti", "quadrupole_coupling_size_MHz": 10.3, "highest_NQR_line_MHz": 2.21}, "Ta": {"Vzz_1e21_V_per_m2": 8.07, "asymmetry": 0.0, "isotope": "181Ta", "quadrupole_coupling_size_MHz": 618, "highest_NQR_line_MHz": 133}, "Ga": {"Vzz_1e21_V_per_m2": -14.2, "asymmetry": 0.0, "Vzz_axis": "along c", "isotope": "69Ga", "quadrupole_coupling_size_MHz": 58.7, "highest_NQR_line_MHz": 29.4}, "C": {"Vzz_1e21_V_per_m2": 0.22, "asymmetry": 0.0}}}, "ground_state": {"method": "r²SCAN", "program": "dft", "energy_above_hull_meV_per_atom": 0, "magnetic_order": "none"}, "notes_on_the_results": {"notes": ["By Löwdin's projections, Ga's p orbital along the axis of Vzz holds 1.04 electrons, and the two across it 0.66 each on average. These counts move charge from anions to cations, so they compare only between sites with like neighbours, and to about 0.03 electron. In our tests such counts followed large changes of a gradient, but not always those of about 10%.", "At Ti, Ta and C, a coarser mesh of k-points may change the gradient by up to a quarter, or by 0.04 × 10²¹ V/m² where it is small."]}, "run_times": {"this_property": ["r²SCAN single point with electric field gradients (8 atoms, 4,374 k-points): 16 s on 16 vCPUs (AMD EPYC).", "r²SCAN single point with electric field gradients (8 atoms, 2,205 k-points): 22 s on 4 vCPUs (AMD EPYC).", "r²SCAN single point (8 atoms, 1,024 k-points): 22 s on 4 vCPUs (AMD EPYC).", "Together these used 7.2 vCPU-minutes."]}}